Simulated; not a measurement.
{"material": "amorphous Ti₀.₆Si₀.₄O₂ on 4H-SiC", "family": "amorphous insulators on GaN and silicon carbide", "design": {"channel": "4H-SiC", "host": "Ti", "guest": "Si", "share": 0.4, "nitrogen": 0}, "what": "one cell of amorphous Ti₀.₆Si₀.₄O₂", "formula": "Ti21O70Si14", "method": "Quenched from the melt with the learned potential PET-MAD, which also gave the vibrations, and relaxed with its cell in r²SCAN (our DFT code). The gap with vibrations is from one snapshot, so its difference from the gap at rest is noisy. A gap is at Γ. It passes over one filled level for every 20 anions, and up to as many empty ones that are spread over fewer than ten atoms. The optical permittivity is from r²SCAN in VASP.", "check_against_measurements": {"summary": "Barriers for holes were compared with 18 photoemission values from three groups, mostly of simple oxides on GaN. A change of insulator within one group's values was 0.63 eV off, against 1.03 eV for predicting no change, but among the metal oxides alone it was hardly better than predicting no change. Barriers for electrons failed the same check (1.6 eV off, no better than no change), and oxynitrides, the interface's own dipole and the other properties are unchecked.", "properties": {"barrier for holes": {"bar": "missed, with an error in a change of 0.63 eV, where 0.5 was allowed and predicting no change gives 1.03", "least_change_taken_as_resolved": "0.65 eV"}}, "failed": {"barrier for electrons": "an error in a change of 1.63 eV, against a bar of 0.50 and 1.60 for predicting no change"}}, "caveats": ["The hybrid's gaps of these glasses can miss those of real films by about 2 eV either way. Silica's is 9.9 eV against a measured 8.9 (Afanas'ev and Stesmans, 2000), and MgO's barriers on GaN are 2.3 eV for holes and 0.1 for electrons, against a measured 1.2 and 2.8 (Supardan and colleagues, 2019)."], "caution": "Some of these results are doubtful; see the notes after them.", "quench_ps": 13.8, "partly_crystallised": false, "density_g_cm3": 2.877, "optical_permittivity_zz": 3.522, "gap_ev": {"r2scan": 3.661, "hse06": 4.931, "dielectric_dependent_pbe0": 6.05, "dielectric_dependent_pbe0_with_vibrations": 5.577}, "cations": {"Si": {"anions_around": 4.0, "median_bond_angstrom": 1.624}, "Ti": {"anions_around": 5.095, "median_bond_angstrom": 1.866}}, "largest_force_left_ev_angstrom": 0.05, "structure_from_learned_potential": {"lattice_angstrom": [[11.425, 0.0, 0.0], [0.0, 11.425, 0.0], [0.0, 0.0, 11.425]], "sites_fractional": [["O", 0.6398, 0.3889, 0.5644], ["O", 0.2786, 0.1608, 0.6188], ["O", 0.6568, 0.738, 0.7787], ["O", 0.1533, 0.6199, 0.0322], ["O", 0.6948, 0.6286, 0.5525], ["O", 0.871, 0.3761, 0.3904], ["O", 0.6267, 0.7371, 0.0738], ["Ti", 0.9043, 0.2484, 0.2998], ["Ti", 0.642, 0.8138, 0.9391], ["O", 0.3992, 0.1246, 0.8552], ["Ti", 0.9656, 0.5191, 0.7842], ["O", 0.023, 0.9414, 0.2722], ["O", 0.3733, 0.7722, 0.0233], ["Ti", 0.73, 0.6064, 0.3846], ["Ti", 0.9571, 0.5713, 0.2781], ["O", 0.2703, 0.4343, 0.739], ["Si", 0.9783, 0.1542, 0.5305], ["O", 0.3148, 0.1416, 0.3832], ["O", 0.9911, 0.2233, 0.0141], ["O", 0.6389, 0.476, 0.3543], ["Si", 0.9181, 0.9703, 0.1814], ["Si", 0.3516, 0.8144, 0.8894], ["Ti", 0.7947, 0.0798, 0.7347], ["O", 0.0199, 0.7091, 0.2381], ["O", 0.7893, 0.3008, 0.1707], ["O", 0.2123, 0.8226, 0.2046], ["Ti", 0.4047, 0.252, 0.3039], ["O", 0.8071, 0.5405, 0.8596], ["O", 0.6105, 0.9607, 0.9916], ["O", 0.0345, 0.4462, 0.9146], ["Si", 0.8975, 0.9323, 0.9308], ["O", 0.6505, 0.1833, 0.0427], ["O", 0.0673, 0.4803, 0.6496], ["O", 0.3335, 0.5861, 0.1908], ["Ti", 0.8362, 0.2041, 0.0305], ["O", 0.5343, 0.1816, 0.2303], ["Si", 0.2433, 0.0912, 0.4968], ["O", 0.2702, 0.3608, 0.2697], ["O", 0.3086, 0.6872, 0.5634], ["Si", 0.0946, 0.8199, 0.2838], ["O", 0.7996, 0.8328, 0.9401], ["O", 0.2088, 0.1455, 0.9761], ["O", 0.4739, 0.3265, 0.4195], ["Ti", 0.9463, 0.4541, 0.5155], ["Ti", 0.4148, 0.1345, 0.6999], ["Si", 0.555, 0.4357, 0.4604], ["Si", 0.4429, 0.6468, 0.5849], ["O", 0.7053, 0.9572, 0.7044], ["O", 0.2089, 0.3407, 0.4909], ["O", 0.9987, 0.2911, 0.5677], ["Ti", 0.6658, 0.8159, 0.2109], ["O", 0.5676, 0.9396, 0.2201], ["Ti", 0.5648, 0.8691, 0.6926], ["Ti", 0.7575, 0.643, 0.6895], ["O", 0.0775, 0.4831, 0.3824], ["O", 0.383, 0.5015, 0.963], ["O", 0.8085, 0.8849, 0.2059], ["O", 0.8072, 0.5986, 0.2421], ["O", 0.8782, 0.1067, 0.1812], ["O", 0.6481, 0.736, 0.3444], ["O", 0.4811, 0.845, 0.836], ["O", 0.8886, 0.1458, 0.4201], ["Ti", 0.2642, 0.7046, 0.1137], ["Si", 0.0893, 0.4936, 0.0392], ["O", 0.0161, 0.6631, 0.8094], ["O", 0.8107, 0.3152, 0.9192], ["O", 0.7154, 0.2113, 0.7017], ["O", 0.4858, 0.0043, 0.652], ["O", 0.4716, 0.5452, 0.4918], ["O", 0.1025, 0.8145, 0.6557], ["Si", 0.6243, 0.3195, 0.6857], ["Ti", 0.2125, 0.8125, 0.5442], ["O", 0.494, 0.2673, 0.6815], ["O", 0.2899, 0.7054, 0.8236], ["O", 0.102, 0.0966, 0.4919], ["O", 0.8587, 0.4986, 0.6534], ["O", 0.8726, 0.7522, 0.6669], ["O", 0.8398, 0.0639, 0.9006], ["Ti", 0.3422, 0.4492, 0.1117], ["O", 0.465, 0.3674, 0.1633], ["O", 0.2761, 0.935, 0.8962], ["Ti", 0.5476, 0.0511, 0.11], ["O", 0.0618, 0.2707, 0.3036], ["Ti", 0.164, 0.3494, 0.6481], ["O", 0.92, 0.0829, 0.6393], ["O", 0.9699, 0.9444, 0.0504], ["O", 0.8953, 0.5928, 0.4413], ["O", 0.5144, 0.7709, 0.5809], ["O", 0.0024, 0.4823, 0.1472], ["Ti", 0.6281, 0.3116, 0.1335], ["Si", 0.3178, 0.0607, 0.9516], ["Ti", 0.1192, 0.2693, 0.9361], ["Si", 0.1567, 0.3647, 0.3598], ["O", 0.3936, 0.0492, 0.0706], ["Si", 0.9919, 0.7851, 0.736], ["O", 0.6369, 0.4087, 0.7942], ["O", 0.1273, 0.792, 0.4168], ["O", 0.1926, 0.3896, 0.0444], ["O", 0.6496, 0.4304, 0.0239], ["O", 0.1122, 0.2625, 0.7799], ["Si", 0.7257, 0.4293, 0.9035], ["O", 0.4622, 0.5862, 0.7136], ["Ti", 0.3462, 0.5508, 0.8147], ["O", 0.278, 0.9546, 0.5187], ["O", 0.9798, 0.8971, 0.822]]}, "structure_after_r2scan": {"lattice_angstrom": [[11.76, -0.05, 0.3], [-0.05, 11.281, -0.301], [0.3, -0.301, 10.973]], "sites_fractional": [["O", 0.632, 0.393, 0.5502], ["O", 0.2833, 0.1583, 0.6161], ["O", 0.6913, 0.7545, 0.7224], ["O", 0.1703, 0.6184, 0.042], ["O", 0.7166, 0.6859, 0.4752], ["O", 0.8728, 0.3858, 0.4023], ["O", 0.6482, 0.7183, 0.0139], ["Ti", 0.9014, 0.2449, 0.3143], ["Ti", 0.6738, 0.815, 0.898], ["O", 0.3804, 0.1455, 0.8621], ["Ti", 0.9501, 0.5369, 0.8068], ["O", 0.0003, 0.9308, 0.2914], ["O", 0.3868, 0.778, 0.0375], ["Ti", 0.6707, 0.6068, 0.3368], ["Ti", 0.9498, 0.5628, 0.2913], ["O", 0.258, 0.4437, 0.7359], ["Si", 0.9701, 0.156, 0.5532], ["O", 0.2933, 0.1373, 0.3734], ["O", 0.9792, 0.2418, 0.0191], ["O", 0.6236, 0.4261, 0.3149], ["Si", 0.909, 0.9567, 0.1905], ["Si", 0.3748, 0.8125, 0.8973], ["Ti", 0.7804, 0.1164, 0.7693], ["O", 0.0038, 0.7024, 0.242], ["O", 0.7928, 0.297, 0.1872], ["O", 0.1993, 0.817, 0.2205], ["Ti", 0.3851, 0.2522, 0.307], ["O", 0.8224, 0.5005, 0.9032], ["O", 0.6273, 0.9383, 0.0214], ["O", 0.0461, 0.4623, 0.9094], ["Si", 0.9172, 0.9353, 0.9299], ["O", 0.6572, 0.1693, 0.0728], ["O", 0.052, 0.4893, 0.6652], ["O", 0.3393, 0.5808, 0.1966], ["Ti", 0.8323, 0.1949, 0.0504], ["O", 0.5268, 0.1855, 0.2569], ["Si", 0.2315, 0.0863, 0.4979], ["O", 0.2596, 0.3571, 0.267], ["O", 0.3251, 0.677, 0.523], ["Si", 0.0766, 0.8122, 0.2966], ["O", 0.8248, 0.8316, 0.9134], ["O", 0.1966, 0.127, 0.9998], ["O", 0.4381, 0.3388, 0.4356], ["Ti", 0.9454, 0.4685, 0.5301], ["Ti", 0.411, 0.1471, 0.7003], ["Si", 0.5488, 0.422, 0.444], ["Si", 0.4526, 0.6513, 0.5619], ["O", 0.6903, 0.984, 0.7579], ["O", 0.1932, 0.335, 0.4958], ["O", 0.9884, 0.2963, 0.5908], ["Ti", 0.6517, 0.829, 0.1579], ["O", 0.5607, 0.9449, 0.2392], ["Ti", 0.5719, 0.8871, 0.6856], ["Ti", 0.8025, 0.6868, 0.6073], ["O", 0.0749, 0.4826, 0.3892], ["O", 0.3915, 0.4895, 0.9545], ["O", 0.7945, 0.8756, 0.2008], ["O", 0.8024, 0.5763, 0.2538], ["O", 0.8754, 0.0972, 0.1907], ["O", 0.5991, 0.7086, 0.2545], ["O", 0.5021, 0.841, 0.8334], ["O", 0.8868, 0.1458, 0.4387], ["Ti", 0.2756, 0.7037, 0.1269], ["Si", 0.0985, 0.4947, 0.0394], ["O", 0.9933, 0.6874, 0.8219], ["O", 0.7825, 0.2656, 0.8958], ["O", 0.7012, 0.2136, 0.6759], ["O", 0.4912, 0.0168, 0.65], ["O", 0.5178, 0.5647, 0.4533], ["O", 0.1442, 0.7931, 0.6755], ["Si", 0.6182, 0.3266, 0.6779], ["Ti", 0.2209, 0.799, 0.5318], ["O", 0.4867, 0.2851, 0.6885], ["O", 0.316, 0.7002, 0.8277], ["O", 0.0933, 0.0951, 0.5142], ["O", 0.8456, 0.5382, 0.6649], ["O", 0.9174, 0.7945, 0.6367], ["O", 0.849, 0.0607, 0.9256], ["Ti", 0.3428, 0.441, 0.1058], ["O", 0.4515, 0.3463, 0.155], ["O", 0.2995, 0.9319, 0.8986], ["Ti", 0.546, 0.0526, 0.1288], ["O", 0.0551, 0.2632, 0.3057], ["Ti", 0.1455, 0.3549, 0.6587], ["O", 0.9052, 0.0936, 0.6686], ["O", 0.9755, 0.9289, 0.0585], ["O", 0.9197, 0.6097, 0.4668], ["O", 0.5141, 0.7795, 0.5754], ["O", 0.012, 0.4778, 0.1536], ["Ti", 0.6237, 0.3121, 0.1654], ["Si", 0.3175, 0.064, 0.963], ["Ti", 0.1193, 0.2527, 0.9485], ["Si", 0.1465, 0.3603, 0.3617], ["O", 0.3995, 0.0598, 0.0767], ["Si", 0.016, 0.7998, 0.7342], ["O", 0.6437, 0.4137, 0.7948], ["O", 0.1057, 0.7835, 0.4334], ["O", 0.1949, 0.385, 0.0373], ["O", 0.6501, 0.4061, 0.0376], ["O", 0.1209, 0.2508, 0.7867], ["Si", 0.7247, 0.4001, 0.9082], ["O", 0.4626, 0.5717, 0.68], ["Ti", 0.3574, 0.5426, 0.8043], ["O", 0.2692, 0.9486, 0.5051], ["O", 0.0127, 0.9212, 0.8201]]}, "notes_on_the_results": {"known_limit": "Against 12 measured cases on GaN and SiC, ten of this method's conduction edges were within about 0.8 eV, as often high as low. MgO's was about 3 eV too low, and that of an oxide of Al and Ti 1.5 eV too high. So a change in the barrier for electrons between insulators was no better than predicting none. "}, "run_times": ["r²SCAN and HSE06 on the channel's crystal in our DFT code (8 atoms): 8 s on 16 vCPUs (Intel Xeon).", "melt, quench and vibrations of the glass with PET-MAD, 6 runs (105 atoms): 3,016 to 3,149 s each on 4 vCPUs (AMD EPYC).", "r²SCAN relaxation of the glass in our DFT code, 6 runs (105 atoms): 225 to 812 s each on 16 vCPUs (AMD EPYC, Intel Xeon).", "levels of the glass in our DFT code, once with HSE06 and twice with dielectric-dependent PBE0, 6 runs (105 atoms): 251 to 456 s each on 16 vCPUs (AMD EPYC, Intel Xeon).", "melt and quench of the insulator on the channel with PET-MAD, 10 runs (285 atoms): 754 to 2,300 s each on 16 vCPUs (AMD EPYC, Intel Xeon).", "r²SCAN relaxation of the stack in our DFT code, 10 runs (381 atoms): 159 to 376 s each on 16 vCPUs (AMD EPYC, Intel Xeon)."]}